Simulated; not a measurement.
{"formula": "B4C", "space_group": "Cm", "property": "an insulator's optical gap, which is its quasiparticle gap less the exciton's binding", "method": {"name": "G₀W₀ with the Wannier–Mott model, starting from the crystal as relaxed in r²SCAN", "program": "dft", "as_run": ["Optical gap by G₀W₀, with the Wannier–Mott model in place of the Bethe–Salpeter equation, in the DFT code, from r²SCAN's states on its structure from r²SCAN. Spin–orbit coupling, phonons and the ions' screening are left out."], "by_quantity": ["optical gap: G₀W₀ and the Wannier–Mott model, for the lowest exciton, which may be dark or indirect; estimated for the indirect exciton, with the direct one at 4.27 eV, and with the binding by the Wannier–Mott model"], "in_general": "The lowest singlet exciton's binding energy is taken off G₀W₀'s gap from r²SCAN, which copper can make 1 eV too low. Spin–orbit coupling, phonons and the ions' screening are left out. The result missed 45 measured optical gaps above 3 eV by 0.4 eV on average, against HSE06's 0.8. It was 0.3 eV too high in d⁰ and f⁰ oxides under 5 eV, probably partly because our basis is incomplete, and averaged 0.3 too low above 5 eV. The DFT code calculates the quasiparticle levels and solves the equation. Our own scripts extrapolate both in k-points and basis, subtract the binding from the gap, and use the Wannier–Mott formula for an exciton that is too wide.", "caveats": ["No parameter was fitted to measurement, but r²SCAN is G₀W₀'s usual start here because it came nearest to measured gaps in tests, which may have included this crystal.", "Real boron carbide has mostly B₁₁C icosahedra and C–B–C chains, and is rhombohedral because the C takes different places in different icosahedra. In this ordered monoclinic model it always takes the same."]}, "notes": ["Optical gap by G₀W₀, with the Wannier–Mott model in place of the Bethe–Salpeter equation, in the DFT code, from r²SCAN's states on its structure from r²SCAN. Spin–orbit coupling, phonons and the ions' screening are left out."], "caution": "Some of these results are doubtful; see the notes after them.", "values": {"optical_gap_by_G₀W₀_and_the_Wannier–Mott_model_in_eV": "3.92 (estimated for the indirect exciton, with the direct one at 4.27 eV, and with the binding by the Wannier–Mott model)", "energy_of_the_lowest_direct_exciton_by_G₀W₀_and_the_Wannier–Mott_model_in_eV": 4.27, "excess_of_the_least_direct_gap_over_the_band_gap_by_G₀W₀_before_the_exciton_in_eV": 0.35, "binding_energy_of_the_exciton_that_the_optical_gap_counts_in_eV": "0.12 (by the Wannier–Mott model)", "band_gap_by_G₀W₀_before_the_exciton_in_eV": 4.04, "is_found_to_have_a_dark_or_weak_lowest_exciton_with_no_bright_line_within_0.4_eV_(counted_as_no_if_its_brightness_isn't_calculated)": false}, "structure": {"cell": {"a": 8.753, "b": 5.594, "c": 5.045, "beta": 118.8}, "sites": [["B", "2a", 0, 0, 0], ["B", "2a", 0.1852, 0, 0.6568], ["B", "2a", 0.3834, 0, 0.6312], ["B", "2a", 0.6939, 0, 0.8083], ["B", "4b", 0.0249, 0.1625, 0.324], ["B", "4b", 0.1327, 0.2568, 0.1185], ["B", "4b", 0.2509, 0.2543, 0.5141], ["B", "4b", 0.3566, 0.161, 0.304], ["C", "2a", 0.1965, 0, 0.9944], ["C", "2a", 0.5729, 0, 0.9232], ["C", "2a", 0.8177, 0, 0.701]], "relaxed_in": "r²SCAN", "starting_structure": "a calculated one from the Materials Project"}, "notes_on_the_results": {"notes": ["Band gap by G₀W₀: 4.04 eV, indirect, from the zone-boundary point k = (1, 0, 0) to the zone-boundary point k = (0, 0, 0.5). The least direct gap is 4.39 eV, at the zone-boundary point k = (1, 0, 0). Here k is in the reciprocal axes of the conventional cell.", "The exciton is too wide for the equation's k-meshes, so its binding there isn't settled. The Wannier–Mott model stands in, with r²SCAN's masses and an electronic permittivity of 6.78 by perturbation theory. It gives a binding energy of 0.12 eV. The exciton's brightness isn't calculated.", "Optical gap: 3.92 eV, with a numerical error of about 0.08 eV. That is an estimate of the indirect exciton's energy. Only the direct exciton is calculated, which lies at 4.27 eV, and the indirect one is taken to be bound as strongly. Light makes an indirect exciton only with a phonon, so absorption begins weakly."], "on_the_method": {"caveats": ["The exciton is too wide for the equation's k-meshes, so its binding there isn't settled. The Wannier–Mott model stands in, with r²SCAN's masses and an electronic permittivity of 6.78 by perturbation theory. It gives a binding energy of 0.12 eV.", "Optical gap: 3.92 eV, with a numerical error of about 0.08 eV. That is an estimate of the indirect exciton's energy."], "uncertainty_of_the_calculation": {"optical gap": "0.08 eV"}}}, "run_times": {"this_calculation": ["G₀W₀@r²SCAN quasiparticle energies with their ground state, 5 runs (15 atoms): from 10 s (4 k-points, 270 bands, 100 eV screening cutoff) to 4.3 min (4×4×4 k-mesh, 270 bands, 100 eV screening cutoff) on 4 vCPUs (Intel Xeon), summing to 8.8 min.", "G₀W₀@r²SCAN quasiparticle energies with their ground state (15 atoms, 4 k-points, 1,990 bands, 400 eV screening cutoff): 8.9 min on 16 vCPUs (Intel Xeon).", "r²SCAN single point with band energies, 3 runs (15 atoms, 392 k-points): from 5 s (bands at 32 k-points) to 18 s (bands at 1 k-point) on 16 vCPUs, summing to 40 s.", "r²SCAN DFPT permittivity and Born charges with their ground state (15 atoms, 105 k-points, 288-point k-mesh for the field's response in a reduced basis, 840-point k-mesh for the sum of the electric susceptibility): 1.8 min on 16 vCPUs (AMD EPYC).", "BSE@r²SCAN singlet and triplet excitons with their ground state and RPA screening, 4 runs (15 atoms, 3 valence and 3 conduction bands, 87 empty bands in the screening, 50 eV screening cutoff): from 16 s (4×4×4 k-mesh) to 7.5 min (392 k-points) on 16 vCPUs, summing to 9.9 min.", "Together these used 6.3 vCPU-hours."]}}